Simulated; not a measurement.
{"material": "I4/mcm Ta₂Ni(211) on R-3 Pd₂₀Te₇(11-20)", "family": "joints between two conductors", "design": {"substrate": "Pd20Te7", "film": "Ta2Ni", "fit": 1}, "method": "One abrupt interface between two stoichiometric slabs in vacuum, at 0 K, with the film strained to the substrate. Indices are on the axes of each space group's standard setting. Each crystal was relaxed beforehand in r²SCAN+rVV10 in VASP. The learned potential PET-MAD ranked its faces and endings, and with D3 chose the arrangement, and but for magnetic metals and some other magnets set the film's thinning and inner displacements and each slab's far face, which DFT holds as they are. r²SCAN+rVV10 in our DFT code (PAW, 480 eV, dipole correction) relaxed up to 6 Å on each side of the interface, and the same atoms of each slab alone, for up to three pairs of endings. The values are those of the pair with the highest work of separation less the cost of its two cuts, which is the potential's less what the bare slabs gain in DFT.", "check_against_measurements": {"summary": "The works were compared with published values for 30 pairs. The 6 pairs of solid elements, whose values rest on estimated surface energies, were 0.27 J/m² off (root mean square), but the 24 of a metal on a carbide, nitride or boride, mostly measured as liquid drops and then raised by 28% (the median by which the solid metals' calculated surface energies exceed their liquids' measured surface tensions), were 1.3 J/m² too high on average, and their differences hardly beat predicting none (1.15 against 1.26 J/m²). The work functions of 41 faces, nearly all of elements, were 0.31 eV off, and 0.11 eV too low on average. Works between other compounds, and the distance, are unchecked. About a fifth of the library was added after this comparison: most of its magnets, ordered alloys and semimetals, every crystal of over 24 atoms, and those with Pr, Nd or a noble gas.", "properties": {"work of separation": {"bar": "missed, with an error in a change of 1.18 J/m², against a bar of 0.45 and 1.44 for predicting no change", "least_change_taken_as_resolved": "1.45 J/m²"}, "contact potential": {"bar": "missed, with an error in a change of 0.41 eV, against a bar of 0.30 and 0.82 for predicting no change", "least_change_taken_as_resolved": "0.45 eV"}}}, "warnings": ["Only those faces of Pd₂₀Te₇ that have small cells were tried, so it may have one of lower energy.", "Nothing tests how far the two crystals would react in time, or whether this interface could be grown. Other faces, endings or oxygen contents can give very different values."], "caution": "Some of these results are doubtful; see the notes after them.", "substrate": {"formula": "Pd20Te7", "space_group": "R-3", "lattice_lengths_A": [11.879, 11.879, 11.262], "face": "(11-20)", "cells_in_the_ending": 1, "outer_planes_before_relaxing": "Pd₂Te, Pd₃ at 0.6 Å, PdTe at 0.9 Å, Pd at 1.2 Å", "on_the_relaxed_bare_face": "each element's outermost atom lies at a depth of 0.0 Å for Te and 0.3 Å for Pd", "bare_work_function_eV": 4.9}, "film": {"formula": "Ta2Ni", "space_group": "I4/mcm", "lattice_lengths_A": [6.167, 6.167, 4.831], "face": "(211)", "cells_in_the_ending": 1, "outer_planes_before_relaxing": "Ta, Ta₂ at 0.4 Å, TaNi at 0.9 Å, TaNi at 2.3 Å", "on_the_relaxed_bare_face": "each element's outermost atom lies at a depth of 0.0 Å for Ta and 0.6 Å for Ni", "note": "The lattice lengths are the unstrained crystal's, and the bare levels the strained film's.", "bare_work_function_eV": 4.33}, "fit": "2 cells of Ta₂Ni(211) on 1 of Pd₂₀Te₇(11-20), with [01-1] along [1-10-1], in 77.2 Å² and 114 atoms; the film is strained by +3.2% and −2.4% in the plane and −0.4% along its normal", "values": {"work_of_separation_J_per_m2": 4.45, "shortest_distance_across_A": 2.46, "contact_potential_eV": -0.56}, "standard_errors": {}, "definitions": {"work_of_separation_J_per_m2": "The energy to part the interface into two relaxed slabs, with the film still strained.", "shortest_distance_across_A": "The shortest distance between an atom of the substrate and one of the film.", "contact_potential_eV": "The film's work function less the substrate's, on the bare faces that join."}, "search": ["the learned potential PET-MAD, with D3's dispersion, relaxed 126 placings of 9 pairs of endings, and has a work of separation of 4.63 J/m² for this one", "Pd₂₀Te₇ ends, before relaxing and in one cell of its face, in Pd₂Te, Pd₃ at 0.6 Å, PdTe at 0.9 Å, Pd at 1.2 Å", "Ta₂Ni ends, before relaxing and in one cell of its face, in Ta, Ta₂ at 0.4 Å, TaNi at 0.9 Å, TaNi at 2.3 Å"], "other_endings": ["in the same DFT with Pd₂₀Te₇ ending in Pd₂Te, Pd₂Te at 1.0 Å, Pd₃ at 1.4 Å, PdTe at 1.8 Å, which ranks 0.15 J/m² behind: contact potential −0.39 eV and work of separation 4.32 J/m², with a bare work function of 4.73 eV for Pd₂₀Te₇ and Ni–Pd nearest across (its joined cell's furthest atom, of Pd, moved 2.59 Å; less sure, for a rearranged joined cell and the start of a reaction or of mixing)", "in the same DFT with Ta₂Ni ending in TaNi, Ta₂ at 0.6 Å, TaNi at 1.1 Å, TaNi at 2.5 Å, which ranks 0.28 J/m² behind: contact potential −0.32 eV and work of separation 3.98 J/m², with a bare work function of 4.57 eV for Ta₂Ni and Ni–Pd nearest across (its joined cell's furthest atom, of Pd, moved 1.69 Å; less sure, for a rearranged joined cell)"], "bonding": "shortest distance across 2.46 Å (Ni–Pd, the film's atom first); contacts within 1.17 times their covalent radii and 0.7 Å of both atoms' shortest: Ni–Pd 6.5 per nm² at 2.46–3.06 Å, Ta–Pd 36.2 per nm² at 2.58–3.10 Å, Ta–Te 6.5 per nm² at 3.01–3.19 Å", "structure": {"cell_A": [[7.819, 0.0, 0.0], [-2.411, 9.879, 0.0], [0.0, 0.0, 38.4]], "symbols": "Te Pd Pd Pd Pd Te Pd Pd Te Pd Pd Pd Te Pd Pd Pd Pd Te Pd Pd Te Pd Pd Pd Te Pd Pd Te Pd Pd Pd Pd Te Pd Pd Te Pd Pd Pd Te Pd Pd Pd Pd Te Pd Pd Te Pd Pd Pd Te Pd Pd Ni Ni Ta Ta Ta Ta Ni Ni Ta Ta Ta Ta Ni Ni Ta Ta Ta Ta Ni Ni Ta Ta Ta Ta Ni Ni Ta Ta Ta Ta Ni Ni Ta Ta Ta Ta Ni Ni Ta Ta Ta Ta Ni Ni Ta Ta Ta Ta Ni Ni Ta Ta Ta Ta Ni Ni Ta Ta Ta Ta", "substrate_atoms": 54, "positions_from_the_learned_potential_A": [[1.38, 3.32, 7.34], [3.03, 5.22, 8.02], [-0.07, 1.16, 7.8], [6.84, 3.92, 8.27], [1.65, 9.19, 8.33], [5.19, 1.67, 8.09], [0.27, 6.45, 8.92], [5.27, 6.49, 9.09], [-1.08, 8.84, 8.69], [2.31, 1.48, 9.2], [4.26, 9.23, 9.61], [4.47, 3.68, 9.7], [2.72, 7.1, 9.73], [1.43, 4.11, 9.98], [-0.43, 2.03, 10.31], [0.65, 8.72, 10.75], [4.66, 1.04, 10.69], [-1.16, 4.96, 10.77], [-1.82, 7.75, 11.47], [4.0, 5.61, 11.68], [2.87, 2.91, 11.77], [1.16, 6.12, 11.96], [1.53, 0.72, 12.08], [3.18, 8.27, 12.15], [6.65, 0.82, 12.4], [0.32, 3.4, 12.6], [5.31, 3.26, 12.63], [0.17, 8.22, 13.29], [4.07, 0.53, 13.39], [-1.23, 5.81, 13.45], [5.51, 9.01, 14.06], [2.59, 4.32, 14.01], [4.04, 6.62, 14.22], [1.09, 1.69, 14.94], [6.15, 1.78, 14.82], [0.06, 4.15, 15.17], [1.3, 6.55, 15.09], [5.11, 4.32, 15.24], [3.06, 8.75, 15.48], [3.61, 2.08, 15.62], [0.27, 9.35, 15.59], [-1.68, 7.09, 16.03], [2.19, 2.41, 17.83], [2.58, 5.32, 17.79], [7.2, 0.41, 16.79], [-0.11, 1.59, 19.16], [4.15, 0.28, 17.94], [1.0, 7.51, 17.55], [-0.96, 9.29, 18.0], [0.14, 4.21, 17.9], [5.56, 2.52, 17.8], [5.13, 5.12, 17.77], [-1.22, 6.71, 19.1], [4.21, 7.86, 17.94], [0.93, 6.9, 31.06], [0.63, 0.42, 30.09], [2.22, 8.43, 29.67], [4.83, 6.15, 29.42], [-0.71, 7.92, 29.44], [3.0, 0.69, 29.07], [4.64, 8.69, 29.04], [3.21, 7.25, 27.73], [0.6, 0.46, 27.52], [0.72, 8.14, 27.16], [3.04, 9.79, 27.09], [5.58, 7.57, 26.78], [2.99, 0.81, 26.54], [-0.85, 9.19, 25.36], [3.18, 7.36, 25.15], [6.95, 0.2, 24.83], [0.17, 6.79, 24.73], [1.53, 9.51, 24.42], [5.56, 7.67, 24.19], [4.12, 6.18, 22.99], [-0.89, 9.31, 22.78], [1.67, 7.06, 22.45], [3.95, 8.73, 22.42], [-1.32, 6.53, 22.0], [1.48, 9.62, 21.86], [0.05, 8.19, 20.61], [4.12, 6.27, 20.42], [5.39, 8.98, 20.21], [2.38, 0.85, 20.07], [2.44, 8.45, 19.88], [2.13, 1.96, 31.06], [-0.58, 5.36, 30.09], [3.43, 3.49, 29.67], [6.04, 1.21, 29.42], [0.5, 2.98, 29.44], [1.8, 5.63, 29.07], [5.85, 3.75, 29.04], [4.42, 2.31, 27.73], [-0.61, 5.4, 27.52], [1.93, 3.2, 27.16], [4.24, 4.85, 27.09], [6.79, 2.63, 26.78], [1.78, 5.75, 26.54], [0.35, 4.25, 25.36], [4.38, 2.42, 25.15], [5.74, 5.13, 24.81], [1.37, 1.87, 24.73], [2.73, 4.57, 24.4], [6.76, 2.75, 24.19], [5.33, 1.25, 23.02], [0.32, 4.36, 22.75], [2.88, 2.16, 22.44], [5.16, 3.8, 22.37], [-0.11, 1.6, 22.02], [2.69, 4.68, 21.79], [1.25, 3.22, 20.5], [5.31, 1.34, 20.48], [6.6, 4.02, 20.13], [1.14, 5.76, 20.05], [3.64, 3.49, 19.78]], "relaxed_positions_A": [[1.38, 3.32, 7.34], [3.03, 5.22, 8.02], [-0.07, 1.16, 7.8], [6.84, 3.92, 8.27], [1.65, 9.19, 8.33], [5.19, 1.67, 8.09], [0.27, 6.45, 8.92], [5.27, 6.49, 9.09], [-1.08, 8.84, 8.69], [2.31, 1.48, 9.2], [4.26, 9.23, 9.61], [4.47, 3.68, 9.7], [2.72, 7.1, 9.73], [1.43, 4.11, 9.98], [-0.43, 2.03, 10.31], [0.65, 8.72, 10.75], [4.66, 1.04, 10.69], [-1.16, 4.96, 10.77], [-1.82, 7.75, 11.47], [4.0, 5.61, 11.68], [2.87, 2.91, 11.77], [1.16, 6.12, 11.96], [1.53, 0.72, 12.08], [3.18, 8.27, 12.15], [6.65, 0.82, 12.4], [0.32, 3.4, 12.6], [5.31, 3.26, 12.63], [0.17, 8.22, 13.29], [4.07, 0.55, 13.38], [-1.21, 5.86, 13.5], [5.49, 8.95, 14.03], [2.59, 4.28, 14.0], [4.03, 6.62, 14.2], [1.07, 1.61, 14.89], [6.13, 1.79, 14.82], [0.06, 4.12, 15.18], [1.31, 6.52, 15.01], [5.11, 4.34, 15.2], [3.08, 8.74, 15.54], [3.58, 2.12, 15.62], [0.33, 9.39, 15.59], [-1.59, 7.14, 16.08], [2.23, 2.41, 17.91], [2.6, 5.32, 17.96], [7.22, 0.41, 16.77], [-0.09, 1.61, 19.2], [4.18, 0.23, 18.0], [0.99, 7.48, 17.45], [-0.94, 9.32, 18.03], [0.15, 4.22, 17.98], [5.5, 2.52, 17.9], [5.18, 5.13, 17.73], [-1.19, 6.73, 19.14], [4.2, 7.82, 18.0], [0.88, 6.86, 31.16], [0.58, 0.38, 30.2], [2.18, 8.4, 29.78], [4.79, 6.12, 29.53], [-0.76, 7.88, 29.55], [2.96, 0.65, 29.18], [4.6, 8.65, 29.14], [3.17, 7.21, 27.83], [0.55, 0.43, 27.62], [0.68, 8.1, 27.27], [2.99, 9.75, 27.2], [5.54, 7.54, 26.88], [2.94, 0.77, 26.64], [-0.9, 9.16, 25.47], [3.13, 7.33, 25.25], [6.9, 0.16, 24.91], [0.12, 6.76, 24.8], [1.49, 9.51, 24.51], [5.51, 7.65, 24.26], [4.09, 6.16, 23.06], [-0.9, 9.29, 22.86], [1.65, 7.07, 22.55], [3.94, 8.72, 22.44], [-1.35, 6.53, 22.06], [1.47, 9.63, 21.92], [0.06, 8.18, 20.69], [4.15, 6.26, 20.47], [5.42, 8.98, 20.22], [2.43, 0.83, 20.1], [2.44, 8.44, 19.91], [2.09, 1.92, 31.16], [-0.63, 5.32, 30.2], [3.38, 3.46, 29.78], [5.99, 1.18, 29.53], [0.45, 2.94, 29.55], [1.75, 5.59, 29.18], [5.8, 3.71, 29.14], [4.37, 2.27, 27.83], [-0.66, 5.37, 27.62], [1.88, 3.16, 27.27], [4.2, 4.81, 27.2], [6.74, 2.6, 26.88], [1.74, 5.71, 26.64], [0.31, 4.22, 25.47], [4.34, 2.39, 25.25], [5.69, 5.09, 24.91], [1.33, 1.84, 24.81], [2.68, 4.57, 24.49], [6.72, 2.72, 24.27], [5.32, 1.24, 23.08], [0.31, 4.34, 22.83], [2.86, 2.15, 22.54], [5.14, 3.79, 22.43], [-0.11, 1.61, 22.1], [2.67, 4.67, 21.84], [1.27, 3.17, 20.55], [5.35, 1.31, 20.51], [6.62, 4.02, 20.17], [1.12, 5.74, 20.12], [3.68, 3.48, 19.84]], "largest_force_eV_per_A": 0.052}, "notes_on_the_results": {"warnings": ["The joined cell has rearranged, moving an atom of Pd in Pd₂₀Te₇ by 2.2 Å, and another search could end elsewhere.", "In the joined cell, through much of the slab of Pd₂₀Te₇, some distances between neighbours have changed by about 0.4 Å beyond any strain, so it may no longer have the structure that is named."]}, "run_times": ["structure search with the learned potential PET-MAD and D3 (114 atoms): 775 s on 16 vCPUs (AMD EPYC).", "r²SCAN+rVV10 relaxation of a slab in our DFT code, 7 runs (54 to 114 atoms): 92 to 370 s each on 16 vCPUs (AMD EPYC, Intel Xeon).", "r²SCAN+rVV10 single point of a slab in our DFT code, 7 runs (54 to 114 atoms): 57 to 562 s each on 16 vCPUs (AMD EPYC, Intel Xeon)."]}